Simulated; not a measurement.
{"formula": "Sr4OBr6", "space_group": "P6_3mc", "property": "phonon spectrum", "method": {"name": "harmonic phonons by finite displacements in r²SCAN+rVV10", "program": "The DFT code for the forces and phonopy 4.13 for the interpolation, with our own scripts for the force constants and sums", "known_error": "In our tests of r²SCAN on insulators without moments, the highest optical frequency at Γ, without any longitudinal shift, was typically 1.3% from the measured one (91 crystals) and the entropy at 298 K 1.2% (62), with nine in ten within about 6 and 4%, but one soft polar mode was 30% too low."}, "notes": ["The force constants are from frozen waves at 4 distinct wavevectors, on a superlattice that is at least 15 Å across.", "The LO–TO splitting is from Born charges and ε∞ found by perturbation theory with r²SCAN.", "The optical frequencies at Γ are without the shift of the longitudinal modes.", "The sums over the modes are given whether or not the crystal survives to each temperature, and leave out anharmonicity and thermal expansion.", "An instability between the calculated wavevectors could be missed, as could a weak one to a uniform strain.", "The Debye temperature is that of a Debye spectrum with the same mean frequency, and can lie far from the usual one, which rests on the sound waves.", "The dispersion's lines are in the reciprocal axes of the conventional cell, and run from Γ up to the wave that doubles the primitive cell. A point with * is interpolated, which is least sure for the lowest branches, and can make a real mode imaginary. At ζ = 0 the longitudinal modes have their shift for that direction.", "The remaining notes are on the crystal's structure and ground state.", "The gap of a halide in r²SCAN+rVV10 is typically 25 to 35% too narrow, by our tests."], "structure": {"cell": {"a": 9.835, "c": 7.522}, "sites": [["Sr", "2b", "1/3", "2/3", 0], ["Sr", "6c", 0.2002, 0.7998, 0.4135], ["O", "2b", "1/3", "2/3", 0.3138], ["Br", "6c", 0.1372, 0.8628, 0.027], ["Br", "6c", 0.4665, 0.5335, 0.7096]], "relaxed_in": "r²SCAN+rVV10", "starting_structure": "a calculated one from the Materials Project"}, "values": {"has_imaginary_modes": false, "highest_frequency_cm-1": 396, "optical_frequencies_at_gamma_cm-1": [50, 50, 60, 60, 63, 63, 63, 64, 64, 69, 71, 71, 71, 74, 74, 74, 79, 82, 89, 89, 90, 90, 90, 94, 94, 98, 101, 102, 102, 105, 105, 110, 113, 113, 118, 118, 120, 120, 125, 125, 126, 126, 130, 130, 132, 135, 135, 137, 145, 145, 146, 146, 149, 157, 157, 190, 197, 362, 363, 363, 364, 368, 368], "highest_longitudinal_frequency_at_gamma_cm-1": 396, "frequencies_at_zone_boundary_cm-1": {"M": [28, 31, 37, 41, 54, 57, 57, 57, 59, 60, 63, 63, 68, 70, 76, 78, 79, 79, 79, 82, 85, 86, 87, 92, 92, 95, 95, 96, 97, 104, 104, 106, 106, 107, 109, 110, 111, 113, 113, 121, 121, 123, 125, 126, 131, 132, 132, 133, 137, 138, 140, 140, 143, 144, 148, 154, 156, 165, 193, 194, 358, 362, 363, 369, 375, 392], "A": [34, 34, 34, 34, 57, 57, 57, 57, 64, 64, 64, 64, 64, 64, 70, 70, 76, 76, 77, 77, 77, 77, 81, 81, 94, 94, 94, 94, 95, 95, 107, 107, 109, 109, 109, 109, 118, 118, 118, 118, 128, 128, 128, 128, 135, 135, 137, 137, 137, 137, 142, 142, 147, 147, 147, 147, 158, 158, 195, 195, 364, 364, 364, 364, 383, 383], "L": [40, 40, 42, 42, 50, 50, 50, 50, 58, 58, 61, 61, 70, 70, 73, 73, 79, 79, 84, 84, 87, 87, 90, 90, 92, 92, 96, 96, 100, 100, 105, 105, 109, 109, 114, 114, 115, 115, 118, 118, 119, 119, 122, 122, 129, 129, 133, 133, 136, 136, 141, 141, 147, 147, 149, 149, 154, 154, 196, 196, 362, 362, 365, 365, 385, 385]}, "dispersion_cm-1": {"(ζ, 0, 0)": {"ζ = 0": [0, 0, 0, 50, 50, 60, 60, 63, 63, 63, 64, 65, 69, 71, 71, 71, 74, 74, 74, 79, 82, 89, 90, 90, 90, 90, 94, 94, 98, 101, 102, 103, 105, 110, 113, 113, 115, 118, 119, 120, 120, 125, 126, 126, 131, 131, 132, 135, 135, 137, 140, 145, 145, 146, 149, 157, 157, 164, 190, 197, 362, 363, 364, 368, 368, 395], "ζ = 1/4*": [17, 18, 34, 46, 50, 53, 58, 59, 62, 62, 63, 65, 68, 72, 74, 75, 75, 77, 80, 82, 83, 85, 85, 90, 91, 92, 96, 98, 99, 102, 103, 105, 106, 109, 112, 112, 112, 113, 115, 119, 120, 123, 126, 126, 130, 131, 135, 135, 136, 141, 141, 142, 142, 146, 146, 155, 156, 165, 192, 195, 360, 362, 364, 368, 372, 393], "ζ = 1/2": [28, 31, 37, 41, 54, 57, 57, 57, 59, 60, 63, 63, 68, 70, 76, 78, 79, 79, 79, 82, 85, 86, 87, 92, 92, 95, 95, 96, 97, 104, 104, 106, 106, 107, 109, 110, 111, 113, 113, 121, 121, 123, 125, 126, 131, 132, 132, 133, 137, 138, 140, 140, 143, 144, 148, 154, 156, 165, 193, 194, 358, 362, 363, 369, 375, 392]}, "(ζ, ζ, 0)": {"ζ = 0": [0, 0, 0, 50, 50, 60, 60, 63, 63, 63, 64, 65, 69, 71, 71, 71, 74, 74, 74, 79, 82, 89, 90, 90, 90, 90, 94, 94, 98, 101, 102, 103, 105, 110, 113, 113, 115, 118, 119, 120, 120, 125, 126, 126, 131, 131, 132, 135, 135, 137, 140, 145, 145, 146, 149, 157, 157, 164, 190, 197, 362, 363, 364, 368, 368, 395], "ζ = 1/3*": [34, 34, 43, 44, 44, 51, 59, 59, 59, 62, 62, 68, 69, 71, 71, 78, 78, 78, 78, 82, 86, 86, 92, 92, 93, 94, 94, 100, 100, 102, 103, 105, 105, 105, 108, 108, 110, 114, 114, 117, 123, 123, 129, 129, 131, 131, 131, 133, 136, 136, 138, 142, 145, 146, 148, 148, 162, 162, 193, 193, 358, 362, 362, 373, 373, 390], "ζ = 1/2": [28, 31, 37, 41, 54, 57, 57, 57, 59, 60, 63, 63, 68, 70, 76, 78, 79, 79, 79, 82, 85, 86, 87, 92, 92, 95, 95, 96, 97, 104, 104, 106, 106, 107, 109, 110, 111, 113, 113, 121, 121, 123, 125, 126, 131, 132, 132, 133, 137, 138, 140, 140, 143, 144, 148, 154, 156, 165, 193, 194, 358, 362, 363, 369, 375, 392]}, "(0, 0, ζ)": {"ζ = 0": [0, 0, 0, 50, 50, 60, 60, 63, 63, 63, 64, 64, 69, 71, 71, 71, 74, 74, 74, 79, 84, 89, 89, 90, 90, 90, 94, 94, 98, 101, 102, 102, 105, 105, 111, 113, 113, 118, 118, 120, 125, 125, 126, 126, 131, 131, 132, 135, 135, 137, 140, 145, 146, 146, 149, 157, 157, 166, 190, 197, 363, 363, 364, 368, 368, 396], "ζ = 1/4*": [19, 19, 38, 47, 47, 56, 56, 57, 57, 63, 65, 65, 68, 68, 69, 70, 75, 75, 76, 78, 80, 84, 84, 87, 90, 90, 98, 99, 99, 100, 101, 101, 106, 109, 109, 116, 116, 118, 118, 118, 125, 125, 131, 131, 131, 133, 133, 134, 134, 138, 139, 144, 145, 145, 151, 155, 155, 165, 192, 197, 363, 363, 366, 366, 371, 392], "ζ = 1/2": [34, 34, 34, 34, 57, 57, 57, 57, 64, 64, 64, 64, 64, 64, 70, 70, 76, 76, 77, 77, 77, 77, 81, 81, 94, 94, 94, 94, 95, 95, 107, 107, 109, 109, 109, 109, 118, 118, 118, 118, 128, 128, 128, 128, 135, 135, 137, 137, 137, 137, 142, 142, 147, 147, 147, 147, 158, 158, 195, 195, 364, 364, 364, 364, 383, 383]}}, "density_of_states": {"bin_width_cm-1": 20, "percent_of_modes": [0, 3, 10, 15, 16, 17, 15, 11, 1, 3, 0, 0, 0, 0, 0, 0, 0, 1, 6, 2]}, "mean_frequency_cm-1": 126, "mean_frequency_by_element_cm-1": {"Sr": 114, "O": 353, "Br": 97}, "debye_temperature_of_the_mean_frequency_K": 242, "widest_gap_cm-1": 161, "branch_groups": [{"branches": 58, "range_cm-1": [0, 166], "kinetic_energy_percent": {"Br": 62, "Sr": 38}}, {"branches": 2, "range_cm-1": [190, 197], "kinetic_energy_percent": {"Sr": 90}}, {"branches": 6, "range_cm-1": [358, 396], "kinetic_energy_percent": {"O": 94}}], "zero_point_energy_meV_per_atom": 23.5, "vibrational_free_energy_meV_per_atom": {"50 K": 22, "100 K": 16, "200 K": -11, "298 K": -50, "600 K": -211, "1000 K": -484}, "vibrational_entropy_J_per_K_mol_atoms": {"50 K": 7.0, "100 K": 18.0, "200 K": 32.7, "298 K": 42.1, "600 K": 59.1, "1000 K": 71.8}, "isochoric_heat_capacity_J_per_K_mol_atoms": {"50 K": 12.0, "100 K": 19.1, "200 K": 22.9, "298 K": 23.9, "600 K": 24.7, "1000 K": 24.8}, "isochoric_specific_heat_at_298_K_J_per_g_K": 0.311, "mean_on_site_force_constant_N_per_m": {"Sr": 82, "O": 122, "Br": 49}, "rms_displacement_along_one_axis_at_298_K_Å": {"Sr": 0.119, "O": 0.105, "Br": 0.13}, "rms_displacement_along_one_axis_at_0_K_Å": {"Sr": 0.046, "O": 0.06, "Br": 0.051}, "rms_displacement_by_axis_at_298_K_Å": {"Sr": {"c": 0.119, "perpendicular to c": 0.12}, "O": {"c": 0.109, "perpendicular to c": 0.103}, "Br": {"c": 0.134, "perpendicular to c": 0.129}}}, "ground_state": {"method": "r²SCAN+rVV10", "program": "dft", "energy_above_hull_meV_per_atom": 0, "magnetic_order": "none"}, "notes_on_the_results": {"notes": ["The zone's boundary is listed only where a wave doubles the cell. The softest mode there has 58% of its kinetic energy on Br and 41% on Sr, and moves the atoms mostly along c. Br moves furthest."]}, "run_times": {"this_property": ["r²SCAN+rVV10 single point (22 atoms, 48 k-points): 42 s on 4 vCPUs (AMD EPYC).", "r²SCAN+rVV10 single point, 62 runs: from 15 s (22 atoms, 48 k-points) to 52 s (44 atoms, 24 k-points) on 16 vCPUs (AMD EPYC), summing to 37 min.", "r²SCAN DFPT permittivity and Born charges with their ground state (22 atoms, 3×3×3 k-mesh, further k-points of its own for the field's response): 27 s on 16 vCPUs (AMD EPYC).", "phonopy, phonon spectrum and thermal properties from given force constants (22 atoms): 3 s on 4 vCPUs (AMD EPYC).", "phonopy, phonon density of states from given force constants (22 atoms): 2 s on 4 vCPUs (AMD EPYC).", "phonopy, phonon dispersion from given force constants (22 atoms): 2 s on 4 vCPUs (AMD EPYC).", "Together these used 10 vCPU-hours."]}}